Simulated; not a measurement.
{"formula": "YGaGe", "space_group": "Cc", "property": "optical response and colour of a metal", "method": {"name": "r²SCAN", "program": "dft", "known_error": "In our tests on 21 metals, its reflectance near 633 nm missed the measured one by 4 percentage points in the median, but by 19 to 28 in copper, TiN and AuAl₂, and in an earlier test by 38 in VN."}, "notes": ["The spectrum is that of independent particles, without local fields or spin–orbit coupling. The free electrons' damping isn't calculated, but taken as 0.1 eV. The transitions between bands are smeared by 0.1 eV, and their lifetimes, which would smooth peaks and dips, are left out.", "A reflectance is a flat surface's at normal incidence, and the colour is that of its mirror reflection in daylight. They and ε are means over polarisations. The film is free-standing and has that mean ε, and the sunlight is AM1.5G. The sphere is far smaller than the wavelength, and a value for a range is a mean over photon energy. The dip is the lowest clear local minimum from 390 to 750 nm, and its place is only rough.", "The lowest plasmon is taken as the first energy at which ε₁ rises through zero with an ε₂ under 2, or under 5 if that zero is sharp. The strongest peak of energy loss can lie far higher. Over 8 eV ε₁ often grazes zero, so the plasmon can be many eV wide, and another zero could have counted. Its energy hasn't been tested against measurement."], "values": {"unscreened_plasma_energy_of_free_electrons_eV": 1.85, "least_unscreened_plasma_energy_over_polarisations_eV": 1.79, "polarisation_of_plasmon_and_onset": "none, as they are those of the mean ε", "lowest_plasmon_eV": 14.99, "interband_onset_eV": null, "reflectance_percent": {"450 nm": 47, "550 nm": 49, "633 nm": 53, "650 nm": 53}, "permittivity_at_633_nm": {"ε1": 1.8, "ε2": 20}, "dip_in_reflectance": {"wavelength_nm": 420, "reflectance_percent": 46}, "interband_ε2": {"0.5 eV": 78, "0.75 eV": 47, "1 eV": 35, "1.25 eV": 31, "1.5 eV": 28, "2 eV": 20, "3 eV": 16, "5 eV": 10}, "colour_CIELAB": {"L*": 76, "a*": 1, "b*": 2, "C*": 2}, "sunlight_absorbed_by_an_opaque_piece_percent": 45, "daylight_through_a_10_nm_film_percent": 24, "width_of_hyperbolic_range_eV": 0.0, "absorption_of_a_small_sphere_in_water_um2_per_um3": {"400 to 700 nm": 13, "700 to 1350 nm": 4.6}, "mean_interband_ε2_from_800_to_2500_nm": 40}, "structure": {"cell": {"a": 5.914, "b": 5.889, "c": 7.711, "beta": 112.08}, "sites": [["Y", "4a", 0, 0.1144, 0], ["Ga", "4a", 0.1154, 0.4131, 0.6662], ["Ge", "4a", 0.3875, 0.1039, 0.8333]], "relaxed_in": "r²SCAN", "starting_structure": "a calculated one from the Alexandria database"}, "ground_state": {"method": "r²SCAN", "program": "dft", "energy_above_hull_meV_per_atom": 19, "magnetic_order": "none"}, "notes_on_the_results": {"notes": ["The free electrons' plasma energy is 1.85 eV (1.9 at 46° from c, 1.8 along b and 1.8 at 23° from a). The mean ε₁ first rises through zero at 0.14 eV, but with an ε₂ of 113 that is too damped to count as a plasmon. The lowest zero that is sharp, or has little loss, is the plasmon at 14.99 eV.", "Up to 8 eV, the mean ε₂ of the transitions between bands has a local peak of 84 at 0.4 eV. It is already over 1 at 0.3 eV, the lowest energy that is looked at, so no onset is given. A clear window, in which it stays under 1 just above the plasmon, is looked for only where the plasmon lies under 5 eV.", "At 633 nm, by axis, ε is −0.53 + 19i at 8° from a, 2.7 + 21i along b and 3.2 + 20i nearly perpendicular to the ab plane.", "The absorption of a small sphere of it in water has no strong, clear peak between 0.5 and 5 eV, but rises to 53 μm² per μm³ by 5 eV. The sphere's plasmon needs ε₁ near −3.5 and a small ε₂.", "From 3.13 eV to 3.67 eV, ε₁ is negative for one polarisation and positive for another, and that is the widest of several such stretches. But to count as hyperbolic it has to be larger in size than ε₂ in both, and no such range is 0.05 eV wide. Within that stretch it comes nearest at 3.49 eV, where ε is −2.0 + 19i at 41° from c and 1.8 + 17i along b."]}, "run_times": {"this_property": ["r²SCAN single point with independent-particle optics (6 atoms, 480 k-points, 240-point k-mesh for the optics, 86 bands, k·p interpolation between the k-points): 99 s on 4 vCPUs (Intel Xeon)."]}}